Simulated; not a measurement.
{"formula": "Ni3B7O13Cl", "space_group": "F-43c", "property": "band gap", "method": {"name": "HSE06, without phonons or spin–orbit coupling", "program": "dft", "known_error": "In our tests on 44 magnetic insulators of 3d metals, HSE06 missed the measured gap, mostly an edge of absorption, by 0.7 eV on average, and was usually too wide."}, "notes": ["Excitations within a partly filled d shell can absorb light far below this gap.", "The remaining notes are on the crystal's structure and ground state.", "r²SCAN+U can choose the wrong magnetic order, or give one to a crystal that really has none."], "caution": "The crystal's structure or ground state is in some doubt; see the notes after the results.", "values": {"band_gap_eV": 4.64, "gap_type": "direct", "valence_top_at": "Γ", "conduction_bottom_at": "Γ", "least_direct_gap_eV": 4.64, "sizes_of_the_largest_moments_within_atomic_spheres_μB": {"Ni": 1.73}}, "structure": {"cell": {"a": 11.988}, "sites": [["Ni", "24c", 0, 0.25, 0.25], ["B", "24d", 0.25, 0, 0], ["B", "32e", 0.0805, 0.0805, 0.0805], ["O", "8a", 0, 0, 0], ["O", "96h", 0.0182, 0.0984, 0.1803], ["Cl", "8b", 0.25, 0.25, 0.25]], "relaxed_in": "r²SCAN+U (U = 2.4 eV on Ni)", "starting_structure": "a calculated one from the Materials Cloud three-dimensional crystals database, as copied in the data set Massive Atomic Diversity"}, "ground_state": {"method": "r²SCAN+U", "program": "dft", "energy_above_hull_meV_per_atom": 13, "band_gap_eV": 3.42, "magnetic_order": "antiferromagnetic"}, "notes_on_the_results": {"notes": ["The remaining notes are on the crystal's structure and ground state.", "The crystal lies 13 meV per atom above another structure of this formula, in space group Pca2_1."]}, "run_times": {"this_property": ["HSE06 single point with band energies (48 atoms, 16 k-points, bands at 2 k-points, spin-polarised): 94 s on 16 vCPUs (AMD EPYC)."]}}